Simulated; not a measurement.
{"formula": "C4H16CaCl2N8O4", "space_group": "P2_1/c", "property": "orbital make-up of the electronic states", "method": {"name": "r²SCAN+rVV10, with Löwdin's projections of the states", "program": "our DFT code", "known_error": "In our tests on 61 crystals, our DFT code and VASP agreed within 0.05 eV on a centre and 1 point on a share nine times in ten, but another choice of orbitals often changes a share by 10 to 60% of itself, and typically moves a centre by 0.1 eV, or by 0.3 for an early metal's d and 0.7 for a metal's p."}, "notes": ["Our DFT code projects the states on free atoms' orbitals, made orthogonal by Löwdin's method, and our own script averages over energy, so counts and shares are approximate.", "A shell's centre is the mean energy of the middle 80% of its filled states, over all its element's atoms, and its marks are the means around their 10% and 90% points. Its count includes its share of the bonds, so a formally empty shell has one too.", "What a shell has below the lowest energy that is counted, as in the 2s bands of N, O and F, is left out, so its count can be short.", "Energies are from the valence-band top, and states are counted down to −12 eV. A shell may have gaps between its marks, so its centre is a mean and needn't be a level. Weight in a distant band can pull a mark far out, and the centre too.", "The shares of the highest filled and the lowest empty state are means over any states that are degenerate with them. Those within 0.3 eV can differ, since a flatter band nearby can outweigh that state.", "The rest of the states lies in shells that aren't named, such as most elements' outer s, or in no orbital, as between the atoms. At the lowest empty state it is so large that the named shells are a poor description. Most metals' empty p shells aren't projected on, so their neighbours' counts and shares take in part of that weight.", "The empty d shell of Ca is projected on for the shares, and not for the counts.", "The d shell of Ca is wide enough to take in part of the neighbours' states, so its weight in the filled states can be too high.", "The remaining notes are on the crystal's structure and ground state.", "In a crystal of molecules, the gap in r²SCAN+rVV10 was typically 35 to 45% narrower than by G₀W₀ in our tests."], "values": {"filled_shells": {"C 2p": {"electrons_per_atom": 1.6, "centre_eV": -5.83, "lower_mark_eV": -8.2, "upper_mark_eV": -4.5}, "O 2p": {"electrons_per_atom": 4.8, "centre_eV": -2.65, "lower_mark_eV": -6.5, "upper_mark_eV": -0.7}, "N 2p": {"electrons_per_atom": 4.2, "centre_eV": -4.77, "lower_mark_eV": -9.0, "upper_mark_eV": -0.3}, "H 1s": {"electrons_per_atom": 0.5, "centre_eV": -7.22, "lower_mark_eV": -9.7, "upper_mark_eV": -4.8}, "Cl 3p": {"electrons_per_atom": 5.7, "centre_eV": -0.82, "lower_mark_eV": -1.4, "upper_mark_eV": -0.3}}, "shares_within_0.3_eV_of_the_valence_band_top_percent": {"N 2p": 74, "Cl 3p": 22, "O 2p": 3, "the rest": 1}, "shares_within_0.3_eV_of_the_conduction_band_bottom_percent": {"C 2p": 32, "N 2p": 16, "H 1s": 13, "Ca 3d": 9, "O 2p": 7, "Cl 3p": 1, "the rest": 23}, "shares_of_the_highest_filled_state_percent": {"N 2p": 94, "Cl 3p": 4, "O 2p": 1, "the rest": 1}, "shares_of_the_lowest_empty_state_percent": {"H 1s": 36, "N 2p": 3, "C 2p": 1, "Ca 3d": 1, "the rest": 59}}, "structure": {"cell": {"a": 8.063, "b": 12.453, "c": 7.56, "beta": 113.24}, "sites": [["Ca", "2a", 0, 0, 0], ["C", "4e", 0.1238, 0.0995, 0.6598], ["C", "4e", 0.297, 0.6981, 0.5032], ["O", "4e", 0.0458, 0.1054, 0.775], ["O", "4e", 0.1523, 0.6438, 0.4393], ["N", "4e", 0.123, 0.1836, 0.5484], ["N", "4e", 0.2149, 0.0113, 0.6493], ["N", "4e", 0.2972, 0.6985, 0.9556], ["N", "4e", 0.4545, 0.6529, 0.6157], ["H", "4e", 0.0481, 0.2485, 0.5501], ["H", "4e", 0.1674, 0.1751, 0.4412], ["H", "4e", 0.1803, 0.6657, 0.8609], ["H", "4e", 0.2074, 0.5541, 0.2248], ["H", "4e", 0.2681, 0.0063, 0.5485], ["H", "4e", 0.4125, 0.6548, 0.0062], ["H", "4e", 0.4511, 0.5787, 0.6687], ["H", "4e", 0.4356, 0.1993, 0.8177], ["Cl", "4e", 0.3189, 0.0718, 0.2802]], "relaxed_in": "r²SCAN+rVV10", "starting_structure": "a calculated one from the Materials Project"}, "ground_state": {"method": "r²SCAN+rVV10", "program": "our DFT code", "energy_above_hull_meV_per_atom": 11, "magnetic_order": "none"}, "run_times": {"this_property": ["Our DFT code, r²SCAN+rVV10 single point with density of states, 2 runs (70 atoms, 48 k-points, 320-point k-mesh for the density of states): 99 s to 4.4 min each on 16 vCPUs.", "Of these, the runs added for the analysis of the shells (methods run: r²SCAN+rVV10) used 26 vCPU-minutes.", "Of these, the runs added for the analysis of the band edges (methods run: r²SCAN+rVV10) used 70 vCPU-minutes.", "A calculation may also rest on runs that weren't added for it."]}}